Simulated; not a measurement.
{"formula": "CoZrBr6", "space_group": "C2/c", "property": "Bader charges", "method": {"name": "r²SCAN+U+rVV10 (U = 2.3 eV on Co), with Bader's analysis of the density", "program": "our DFT code", "known_error": "In our tests on over 100 crystals, our DFT code's and VASP's mean charges of an element differed by 0.01 e in the median, and by about 0.3 e at most, in perchlorates, where our DFT code's match a calculation with all the electrons."}, "notes": ["A Bader charge is not an oxidation state: in a salt it's usually smaller, and in an alloy it also counts how the atoms share the space.", "Our own script averages the atoms' charges, and gives any maximum of the density on a bond between two like atoms of a non-metal or metalloid to those atoms.", "The remaining notes are on the crystal's structure and ground state.", "The crystal's structure is within 0.1 Å of space group P-31c.", "In our tests on five chlorides and bromides, the gap in r²SCAN with a U was up to 1.5 eV too narrow.", "r²SCAN+U+rVV10 can choose the wrong magnetic order, or give one to a crystal that really has none.", "With a U, an order of the d orbitals can distort a crystal far more than it really does."], "structure": {"cell": {"a": 6.543, "b": 11.38, "c": 12.472, "beta": 90.32}, "sites": [["Co", "4e", 0, 0.0014, 0.25], ["Zr", "4e", 0, 0.3335, 0.25], ["Br", "8f", 0.1494, 0.1659, 0.3725], ["Br", "8f", 0.1716, 0.1582, 0.8705], ["Br", "8f", 0.1775, 0.4938, 0.3713]], "relaxed_in": "r²SCAN+U+rVV10 (U = 2.3 eV on Co)", "starting_structure": "a calculated one, made by putting other elements into a structure from the Materials Project or the Crystallography Open Database and relaxing it with the learned potential PET-OMat"}, "values": {"mean_charges_e": {"Co": 1.14, "Zr": 2.28, "Br": -0.57}, "mean_basin_volumes_Å3": {"Co": 11.5, "Zr": 12.6, "Br": 34.6}}, "ground_state": {"method": "r²SCAN+U+rVV10", "program": "our DFT code", "energy_above_hull_meV_per_atom": 3, "magnetic_order": "antiferromagnetic"}, "notes_on_the_results": {"notes": ["The remaining notes are on the crystal's structure and ground state.", "The crystal's relaxation began in space group P-31c with 16 atoms in the primitive cell, and didn't keep that symmetry."]}, "run_times": {"this_property": ["Our DFT code, r²SCAN+U+rVV10 single point with Bader charges (16 atoms, 108 k-points, spin-polarised): 79 s on 16 vCPUs (Intel Xeon)."]}}